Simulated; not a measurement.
{"formula": "Ca2NiPtO6", "space_group": "P2_1/c", "property": "lattice thermal conductivity", "of": {"temperature_K": 600}, "method": {"name": "the phonons' Boltzmann equation with three-phonon, four-phonon and isotope scattering but none by electrons or spins, and wave-like tunnelling between branches, on forces from r²SCAN+U", "program": "The DFT code, phono3py 4.13 and FourPhonon 1.3, with our own scripts for the force constants", "known_error": "In our test on six metals, against the lattice's part in published calculations that have the electrons' scattering, three came within 15% and three were about 2 to 4 times too high, and four carbides and nitrides that we checked for their high values were 4 to 9 times too high."}, "notes": ["Ni and Pt are ordered here on sites with like surroundings, over which a real sample may mix them at random. The conductivity is the ordered model's. Scattering by disorder is left out, so the disordered alloy's may be several times lower, above all where it mixes unlike masses.", "The conductivity is a mean over directions, for the perfect lattice as it is at 0 K, whether or not that survives to this temperature.", "The force constants were fitted to the forces in 70 randomly displaced supercells, without the long-range forces of Born charges, which need a gap.", "The forces are those of the ferrimagnetic state that was calculated, at 0 K. Heat that the spins carry is left out, and so is their scattering of phonons. That scattering would lower the lattice's part, above all where the spins are disordered.", "The strongest bonds set the cubic forces' share, which says little of a loosely held atom.", "The carriers' medians are weighted by the heat that each mode carries, and that of the free path needn't be the product of the other two. These medians follow whichever modes still carry the heat, so more scattering can raise them.", "Branches are counted from the lowest at each wavevector.", "The phonons' mesh has 315 wavevectors, and a listed mode's share of the heat is that of all its equivalent wavevectors together. The modes nearest Γ also stand for the longer waves that the mesh misses, so their shares, and those of the lowest frequencies, depend on the mesh.", "Tunnelling between branches is in the conductivity, and is left out of the shares of the heat and of the medians.", "An element's sites are numbered in the order in which the structure lists them.", "The heat capacity and the diffusivity too are the vibrations' alone.", "The supercells' electrons are smeared by 0.2 eV, which weakens any anomaly that comes from the Fermi surface.", "Wavevectors q are in the reciprocal axes of the conventional cell.", "The values leave out spin–orbit coupling.", "The remaining notes are on the crystal's structure and ground state.", "The magnetic orders were compared without spin–orbit coupling, which is strong on Pt, and can change which is lowest.", "r²SCAN+U can choose the wrong magnetic order, or give one to a crystal that really has none."], "caution": "Some of these results are doubtful; see the notes after them.", "structure": {"cell": {"a": 5.353, "b": 5.567, "c": 9.282, "beta": 124.97}, "sites": [["Ca", "4e", 0.2321, 0.0638, 0.7483], ["Ni", "2a", 0, 0, 0], ["Pt", "2d", 0.5, 0, 0.5], ["O", "4e", 0.1517, 0.1945, 0.4509], ["O", "4e", 0.2591, 0.7061, 0.4481], ["O", "4e", 0.3524, 0.0299, 0.2526]], "relaxed_in": "r²SCAN+U (U = 2.4 eV on Ni)", "starting_structure": "a calculated one from the Alexandria database"}, "values": {"conductivity_W_per_m_K": 2.1, "conductivity_by_axis_W_per_m_K": {"a": 1.9, "b": 2.1, "c": 2.1}, "principal_conductivities_W_per_m_K": [1.9, 2.1, 2.4], "isotopically_pure_conductivity_W_per_m_K": 2.1, "conductivity_in_100_nm_grains_W_per_m_K": 1.9, "conductivity_by_axis_within_one_100_nm_grain_W_per_m_K": {"a": 1.7, "b": 1.9, "c": 1.9}, "frequency_below_which_heat_is_carried_in_100_nm_grains_cm-1": {"50%": 70, "90%": 222}, "percent_of_heat_by_the_lowest_three_branches_in_100_nm_grains": 64, "lattice_thermal_diffusivity_mm2_per_s": 0.62, "isochoric_heat_capacity_MJ_per_m3_K": 3.44, "heat_carriers": {"median_free_path_nm": 10, "median_speed_km_per_s": 2.9, "median_lifetime_ps": 3.0, "percent_of_heat_capacity_that_carries_half_the_heat": 0.63}, "frequency_below_which_heat_is_carried_cm-1": {"50%": 65, "90%": 199}, "percent_of_heat_by_frequency_cm-1": {"0 to 50": 34, "50 to 100": 39, "100 to 150": 11, "150 to 200": 6, "200 to 250": 2, "250 to 300": 1, "300 to 350": 1, "350 to 400": 0, "over 400": 5}, "percent_of_heat_by_branch": {"1": 19, "2": 23, "3": 27, "4": 5, "5": 4, "6": 3, "7 to 60": 20}, "modes_that_carry_the_most_heat": [{"branch": 3, "at": "q = (1/9, 0, 0)", "equivalent_wavevectors": 2, "frequency_cm-1": 49, "speed_km_per_s": 5.6, "lifetime_ps": 9.7, "percent_of_heat": 4.0}, {"branch": 3, "at": "q = (1/9, 0, −1/5)", "equivalent_wavevectors": 2, "frequency_cm-1": 46, "speed_km_per_s": 5.5, "lifetime_ps": 9.3, "percent_of_heat": 3.5}, {"branch": 3, "at": "q = (0, 1/7, 0)", "equivalent_wavevectors": 2, "frequency_cm-1": 49, "speed_km_per_s": 5.6, "lifetime_ps": 7.0, "percent_of_heat": 3.2}, {"branch": 3, "at": "q = (0, 1/7, 1/5)", "equivalent_wavevectors": 4, "frequency_cm-1": 74, "speed_km_per_s": 5.5, "lifetime_ps": 4.5, "percent_of_heat": 3.1}, {"branch": 3, "at": "q = (1/9, 1/7, 0)", "equivalent_wavevectors": 4, "frequency_cm-1": 69, "speed_km_per_s": 5.4, "lifetime_ps": 4.0, "percent_of_heat": 2.8}, {"branch": 3, "at": "q = (0, 0, 1/5)", "equivalent_wavevectors": 2, "frequency_cm-1": 51, "speed_km_per_s": 5.6, "lifetime_ps": 6.3, "percent_of_heat": 2.6}, {"branch": 3, "at": "q = (1/9, 1/7, −1/5)", "equivalent_wavevectors": 4, "frequency_cm-1": 65, "speed_km_per_s": 5.1, "lifetime_ps": 3.3, "percent_of_heat": 2.0}, {"branch": 2, "at": "q = (0, 1/7, 0)", "equivalent_wavevectors": 2, "frequency_cm-1": 31, "speed_km_per_s": 3.5, "lifetime_ps": 10, "percent_of_heat": 1.9}], "heat_capacity_weighted_anharmonic_linewidth_percent_of_frequency": 5.9, "cubic_forces_at_classical_thermal_displacements_percent_of_harmonic": 27, "four_phonon_percent_of_heat_carrying_phonons_scattering": 15, "tunnelling_percent_of_conductivity": 27}, "ground_state": {"method": "r²SCAN+U", "program": "dft", "energy_above_hull_meV_per_atom": 59, "magnetic_order": "ferrimagnetic"}, "notes_on_the_results": {"notes": ["The direction of the lowest principal value lies 14° from a.", "In r²SCAN+U the crystal has no gap, or one of under 0.1 eV. Heat that electrons carry, which is most of a good metal's, is left out, and so is their scattering of phonons. In our test, InAs, InSb and black phosphorus, whose calculated gaps are under 0.1 eV, came within 13% of their measured conductivities. Cu, TiC and θ-TaN came within 15% of the lattice's part in published calculations that have that scattering, but W was 4 times as high. Al was about 2 to 3.5 times as high as published even without it. TiN, HfN, TaC and NbC, which were checked for their high values, were 4 to 9 times as high as published lattice parts.", "The conductivity would be 14% higher without four-phonon scattering, and unchanged in the relaxation-time approximation.", "Our own correction for the longest sound waves, which phono3py's mesh samples poorly, gives 12% of the conductivity.", "The grains' walls are taken to scatter every phonon. The conductivity in grains includes 0.57 W/(m K) of tunnelling, which was calculated again with the walls' scattering added to the modes' widths. The values by axis within one grain include tunnelling.", "Tunnelling isn't calculated again for the mean values without four-phonon scattering and with one isotope of each element, but is held at 0.57 W/(m K).", "By the fitted force constants, the lowest optical mode at Γ is 89 cm⁻¹, moving the atoms mostly along a, with 59% of its kinetic energy on Pt, 21% on O (11% on O1) and 17% on Ca; and the lowest mode of the waves that double the cell, at q = (0, 0, 1/2), is 63 cm⁻¹, moving the atoms mostly along a, with 51% of its kinetic energy on Pt, 21% on O, 17% on Ca and 11% on Ni. A mode can be low because its atoms are heavy, so these shares needn't show which atom is held most loosely.", "At 600 K its phonons are strongly damped. Heat then also shifts their frequencies, which is left out, and can change the value by a third or more.", "A separate calculation of its harmonic spectrum, by frozen waves, found no imaginary mode at its own wavevectors.", "The remaining notes are on the crystal's structure and ground state.", "The crystal comes out as a metal with its U, which suits insulators: a U favours moments, and an order of charges or orbitals that would open a gap can be missed.", "Spin–orbit coupling takes the ground state's density of states at the Fermi level from 0.42 to 0.33 per eV per atom."]}, "run_times": {"this_property": ["Drawing of randomly displaced supercells: 2 s on 4 vCPUs (AMD EPYC).", "r²SCAN+U single point, 74 runs (spin-polarised): from 64 s (60 atoms, 30 k-points) to 7.4 min (100 atoms, 48 k-points) on 16 vCPUs (AMD EPYC), summing to 3.1 h.", "phono3py and FourPhonon, phonon Boltzmann transport with three-phonon scattering and randomly sampled four-phonon processes, after a fit of force constants to given forces (20 atoms, 315 three-phonon q-points): 5.4 min on 16 vCPUs (AMD EPYC).", "Together these used 51 vCPU-hours."]}}